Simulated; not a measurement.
{"formula": "LiDySe2", "space_group": "R-3m", "property": "dielectric response", "method": {"name": "r²SCAN perturbation theory, at 0 K", "program": "our DFT code", "known_error": "In our tests against measurements, in r²SCAN, electronic permittivities of main-group and closed-shell compounds were typically 4% too high (65 crystals), and static ones under 20 were 4% off (85, mostly measured at room temperature), but no tested crystal had 4f in the core without being an oxide."}, "notes": ["The indices and the reflectance, at normal incidence, hold well below the gap and above the vibrations, and the polarisability is by Clausius and Mossotti's relation. A single permittivity is a mean over directions, and the single index and the reflectance follow from the mean electronic permittivity. The principal indices are listed lowest first, and the birefringence is their spread.", "Tensors have x along a and y in the plane of a and b, and a Born tensor is that of the atom at its site's listed position, with a row for each direction of the field.", "The listed frequencies are harmonic, at Γ and transverse, with each degenerate set given once. Stability away from Γ wasn't calculated.", "The remaining notes are on the crystal's structure and ground state.", "Dy is calculated as trivalent, with its 4f electrons held in the core, so their moment and levels are left out. Its PAW file is pslibrary's, regenerated with an added f projector that was set by agreement with VASP.", "The gap in r²SCAN is typically 20 to 30% too narrow, by our tests."], "caution": "The crystal's structure or ground state is in some doubt; see the notes after the results.", "values": {"static_permittivity": 19.2, "electronic_permittivity": 6.09, "ionic_permittivity": 13.1, "refractive_index": 2.47, "principal_refractive_indices": [2.313, 2.542, 2.542], "birefringence": 0.23, "reflectance_below_the_gap": 0.179, "electronic_polarisability_Å3_per_formula_unit": 13.9, "static_permittivity_tensor": [[20.4, 0, 0], [0, 20.4, 0], [0, 0, 16.9]], "electronic_permittivity_tensor": [[6.46, 0, 0], [0, 6.46, 0], [0, 0, 5.35]], "born_charges_e": [{"site": "Li", "mean": 1.42, "tensor": [[1.26, 0, 0], [0, 1.26, 0], [0, 0, 1.75]]}, {"site": "Dy", "mean": 3.6, "tensor": [[4.25, 0, 0], [0, 4.25, 0], [0, 0, 2.29]]}, {"site": "Se", "mean": -2.51, "tensor": [[-2.75, 0, 0], [0, -2.75, 0], [0, 0, -2.02]]}], "infrared_active_frequencies_cm-1": [118, 145, 150, 249], "permittivity_that_each_adds": [2.4, 3.31, 6.86, 0.52], "other_optical_frequencies_cm-1": [131, 172], "highest_polar_longitudinal_frequency_cm-1": 314}, "structure": {"cell": {"a": 4.054, "c": 19.463}, "sites": [["Li", "3a", 0, 0, 0], ["Dy", "3b", 0, 0, 0.5], ["Se", "6c", 0, 0, 0.2504]], "relaxed_in": "r²SCAN", "starting_structure": "a calculated one from the Materials Project"}, "ground_state": {"method": "r²SCAN", "program": "our DFT code", "energy_above_hull_meV_per_atom": 0, "magnetic_order_without_4f_moments": "none"}, "repeats": [{"of": "the dielectric response", "report": ["VASP calculated the response to a field from finite fields, and the vibrations at Γ from displacements in r²SCAN, for the crystal as our DFT code relaxed it.", "Electronic permittivity ε∞, with the ions held: 6.39 in the plane of a and b and 5.33 along c, with a mean of 6.04. Well below the gap and above the vibrations, the mean gives a refractive index of 2.457, and the birefringence is 0.220, with the lower index for a field along c.", "Born charges in e, as means over directions: Li +1.41 (principal values +1.25, +1.25 and +1.74), Dy +3.59 (principal values +2.29, +4.24 and +4.24), Se −2.50 (principal values −2.74, −2.74 and −2.01).", "Static permittivity, with the ions free and the cell held: 20.0 in the plane of a and b and 16.7 along c, with a mean of 18.9. Of the 12.8 that the ions add to the mean, 5.99 comes from the vibration at 155 cm⁻¹ (kinetic energy 86% Li and 12% Se), 3.29 from that at 145 cm⁻¹ (46% Se, 33% Dy and 21% Li) and 3.05 from that at 118 cm⁻¹ (48% Dy, 40% Se and 12% Li). The polar vibrations' mean frequency, weighted by what each adds and taken over inverse squares, is 142 cm⁻¹.", "Optical vibrations at Γ, without the longitudinal shift, in cm⁻¹: 118* (×2), 131 (×2), 145*, 155* (×2), 172, 250*. Those marked * are infrared-active. The lowest one's kinetic energy is 48% Dy, 40% Se and 12% Li, and the highest one's 77% Li and 17% Dy. With the field that a long polar wave brings, the highest frequency in any direction is 314 cm⁻¹, and that vibration's kinetic energy is 97% Li.", "VASP's response to a field is on a fixed k-mesh, and unlike our DFT code's has no test of its own error. We set its finite fields up to 2.5 times as strong as those from which VASP warns of tunnelling.", "The f projector that our DFT code uses for Dy was set by agreement with VASP, so the two codes aren't wholly independent here."]}], "notes_on_the_results": {"notes": ["Of the 13.1 that the ions add to the mean permittivity, 6.86 comes from the vibration at 150 cm⁻¹ (kinetic energy 82% Li and 14% Se), 3.31 from that at 145 cm⁻¹ (46% Se, 33% Dy and 21% Li) and 2.40 from that at 118 cm⁻¹ (47% Dy, 37% Se and 16% Li). The polar vibrations' mean frequency, weighted by what each adds and taken over inverse squares, is 143 cm⁻¹.", "The lowest optical vibration's kinetic energy is 47% Dy, 37% Se and 16% Li, and the highest one's 77% Li and 18% Dy.", "The structure's symmetry forbids piezoelectricity.", "The remaining notes are on the crystal's structure and ground state.", "Learned potentials relaxed some other structures of this formula and put them higher, and DFT didn't calculate them, so one may still be lower."]}, "run_times": {"this_property": ["Our DFT code, r²SCAN DFPT Γ-point phonons, permittivity and Born charges with their ground state (4 atoms, 108 k-points, 864-point k-mesh for the field's response in a reduced basis, 1,176-point k-mesh for the sum of the electric susceptibility): 3.5 min on 4 vCPUs (AMD EPYC).", "Our DFT code, r²SCAN DFPT Γ-point phonons with their ground state (4 atoms, 392 k-points): 34 s on 16 vCPUs (AMD EPYC).", "Together these used 23 vCPU-minutes."]}}